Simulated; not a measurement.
{"formula": "YMn4Al8", "space_group": "I4/mmm", "property": "surface energy and work function", "of": {"face": "(1 0 0)", "terminations": ["Al, with Al at 0.56 Å and 4 Mn at 0.82 Å beneath it as cut", "YAl4, with Al at 1.40 Å beneath it as cut"]}, "method": {"name": "r²SCAN on a slab", "program": "dft", "known_error": "In our r²SCAN tests on four faces of Fe and Ni, work functions were 0.25 to 1.0 eV too low, and Fe's mean surface energy matched measurement; other magnets' are untested."}, "notes": ["The slab was started in the crystal's magnetic order, and no other was tried at the face.", "The surface stress is rough: in our test on one face of a metal, it went from 0.8 to 1.9 N/m with the mesh and the thickness.", "The moments are sizes, for each element's outermost atoms, however deep those lie. Each is within a sphere whose radius is about 0.4 of its atom's shortest bond, so a change in that bond at the face changes the value by that alone.", "The cut breaks 24.3 Al–Al (2.78 to 3.23 Å), 17.7 Mn–Al (2.57 to 2.69 Å), 8.8 Y–Mn (3.39 Å) and 6.6 Y–Al (3.04 to 3.22 Å) bonds per nm², for the two new faces together.", "The slab's two sides differ, so its energy and stress are their means, and any pair of numbers is in the order of the terminations.", "The slab is bare and stoichiometric. A learned potential (PET-OMat) chose its cut and starting positions, from which r²SCAN relaxed it, with its middle held. A reconstruction may have been missed, and no other thickness was tried.", "The remaining notes are on the crystal's structure and ground state.", "A non-collinear magnetic order, of which none was calculated, may be lower.", "r²SCAN can give a metal moments that are too large, or that the real one lacks, and can choose the wrong order."], "caution": "The crystal's structure or ground state is in some doubt; see the notes after the results.", "values": {"mean_surface_energy_J_per_m2": 1.55, "work_function_eV": [4.46, 4.2], "mean_tensile_surface_stress_averaged_over_directions_N_per_m": 0.3, "outer_atoms_move_out_from_slab_middle_A": [{"Al": -0.07}, {"Al": 0.02, "Y": -0.07}], "moment_within_spheres_of_topmost_atoms_μB": [{"Mn": 3.33}, {"Mn": 2.91}], "their_moment_within_spheres_in_the_crystal_μB": [{"Mn": 2.74}, {"Mn": 2.74}]}, "structure": {"cell": {"a": 8.892, "c": 5.088}, "sites": [["Y", "2a", 0, 0, 0], ["Mn", "8f", 0.25, 0.25, 0.25], ["Al", "8i", 0.3421, 0, 0], ["Al", "8j", 0.2786, 0.5, 0]], "relaxed_in": "r²SCAN", "starting_structure": "a calculated one from the Materials Project", "slab": {"atoms": 52, "thickness_A": 17.8, "surface_cell": {"a": 5.09, "b": 8.89, "gamma": 90.0}}}, "ground_state": {"method": "r²SCAN", "program": "dft", "energy_above_hull_meV_per_atom": 0, "magnetic_order": "antiferromagnetic"}, "notes_on_the_results": {"notes": ["The remaining notes are on the crystal's structure and ground state.", "Against the structure on which the magnetic orders were first compared, the lowest one's relaxation strains the crystal by up to 2.3% and shifts atoms by up to 0.04 Å."]}, "run_times": {"this_property": ["The learned potential PET-OMat, first guess at the structure, which DFT may not use (26 atoms): 13 s on 4 vCPUs (AMD EPYC).", "The learned potential PET-OMat, screening and relaxations of candidate slabs, 4 runs: from 44 s (at most 96 atoms, 1 face) to 2.5 min (at most 191 atoms, 6 faces) on 16 vCPUs (Intel Xeon), summing to 5.4 min.", "r²SCAN relaxation in a fixed cell, 6 runs (spin-polarised, cell with vacuum): from 1.8 min (52 atoms, 24 k-points, 5 steps) to 6.8 min (78 atoms, 20 k-points, 5 steps) on 16 vCPUs (AMD EPYC), summing to 21 min.", "r²SCAN single point, 9 runs (spin-polarised): from 64 s (26 atoms, 616 k-points) to 7.8 min (78 atoms, 42 k-points, cell with vacuum) on 16 vCPUs (AMD EPYC), summing to 25 min.", "Together these used 14 vCPU-hours.", "These runs were for 6 cuts of its faces together."]}}